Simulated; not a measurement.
{"formula": "Yb3TaO6", "space_group": "C2/m", "property": "electric field gradients and quadrupole couplings", "method": {"name": "r²SCAN", "program": "dft", "known_error": "These runs use the DFT code's usual PAW data, as the ground state did."}, "notes": ["The gradients are for atoms at rest. Vzz is the tensor's principal value of largest size. A coupling is the size of eQVzz/h, for the isotope's tabulated quadrupole moment Q (Stone, IAEA, INDC(NDS)-0833, 2021). A site's number counts its element's sites in the structure's order.", "Spin–orbit coupling is left out, which can move the gradients at and beside Yb and Ta. In our tests it moved some heavy elements' by next to nothing, and Bi's in Bi₂Se₃ by over half.", "The gradients are those of the magnetic state, whose order, uneven filling of the orbitals or slight distortion can give a site a gradient or an asymmetry that the structure's symmetry forbids. Where it makes a site's atoms differ, the largest is given. An NQR line leaves out the hyperfine field of that order, which would split it.", "The remaining notes are on the crystal's structure and ground state.", "r²SCAN binds trivalent Yb too weakly, by about 0.6 eV for each Yb atom beyond its usual error, and divalent YbCl₂ by 0.4, in our tests against measurement. It also puts Yb's filled 4f levels too high, which narrows the gap of a compound of divalent Yb or closes it.", "r²SCAN can give a metal moments that are too large, or that the real one lacks, and can choose the wrong order."], "caution": "Some of these results are doubtful; see the notes after them.", "structure": {"cell": {"a": 9.788, "b": 5.748, "c": 5.664, "beta": 123.73}, "sites": [["Yb", "2a", 0, 0, 0], ["Yb", "4i", 0.2479, 0, 0.7137], ["Ta", "2d", 0, 0.5, 0.5], ["O", "4i", 0.2736, 0, 0.1413], ["O", "8j", 0.0755, 0.2598, 0.3435]], "relaxed_in": "r²SCAN", "starting_structure": "a calculated one from the Alexandria database"}, "values": {"sites": {"Yb1": {"Vzz_1e21_V_per_m2": null}, "Yb2": {"Vzz_1e21_V_per_m2": null}, "Ta": {"Vzz_1e21_V_per_m2": -6.49, "asymmetry": 0.14, "isotope": "181Ta", "quadrupole_coupling_size_MHz": 497, "highest_NQR_line_MHz": 106}, "O1": {"Vzz_1e21_V_per_m2": -1.04, "asymmetry": 0.26, "Vzz_axis": "at 83° to its shortest bond (to Ta)", "isotope": "17O", "quadrupole_coupling_size_MHz": 0.645, "highest_NQR_line_MHz": 0.191}, "O2": {"Vzz_1e21_V_per_m2": 1.62, "asymmetry": 0.4, "Vzz_axis": "at 84° to its shortest bond (to Ta)", "isotope": "17O", "quadrupole_coupling_size_MHz": 1.01, "highest_NQR_line_MHz": 0.293}}}, "ground_state": {"method": "r²SCAN", "program": "dft", "energy_above_hull_meV_per_atom": 78, "magnetic_order": "ferromagnetic", "kind_of_order_is_decided_in_this_method": false}, "notes_on_the_results": {"notes": ["In 10²¹ V/m², Vzz comes out as −10.3 (asymmetry 0.66) at Yb1 and −16.8 (asymmetry 0.73) at Yb2. That isn't given as a value, since the f shell may be partly filled, and this calculation can't be relied on for which of its orbitals are filled.", "At Ta, a coarser mesh of k-points may change the gradient by up to a quarter, or by 0.04 × 10²¹ V/m² where it is small.", "The remaining notes are on the crystal's structure and ground state.", "The crystal lies 78 meV per atom above another structure of this formula, one built by analogy with a form of Ca₃WO₆, in space group R-3.", "The magnetic order is undecided, since the lowest states are too close to rank with confidence.", "With an open 4f shell on Yb, the crystal may really have a gap: in our tests r²SCAN left none in NaYbS₂, to which HSE06 gave 2.2 eV.", "Spin–orbit coupling takes the ground state's density of states at the Fermi level from 1.23 to 1.62 per eV per atom. So large a change may come from a sharp peak, and is then unreliable."]}, "run_times": {"this_property": ["r²SCAN single point with electric field gradients (10 atoms, 2,940 k-points, spin-polarised): 4.8 min on 16 vCPUs (Intel Xeon).", "r²SCAN single point with electric field gradients on a coarser k-mesh as a check (10 atoms, 11×11×11 k-mesh, spin-polarised): 68 s on 16 vCPUs (Intel Xeon).", "Together these used 95 vCPU-minutes."]}}